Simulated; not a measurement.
{"formula": "MgMn2O4", "space_group": "I4_1/amd", "property": "orbital make-up of the electronic states", "method": {"name": "r²SCAN+U (U = 1.7 eV on Mn), with Löwdin's projections of the states", "program": "our DFT code", "known_error": "In our tests on eleven compounds of Cr to Ni, VASP's U, which acts on other orbitals than our DFT code's, gave the d states 1 to 9 points more of the valence edge, in one made the lowest empty state another band's, and moved the d states' centre up by up to 0.4 eV and the anion's p down by up to 0.6 in the five where those were compared, while another choice of orbitals often changes a share by 10 to 60% of itself."}, "notes": ["Our DFT code projects the states on free atoms' orbitals, made orthogonal by Löwdin's method, and our own script averages over energy, so counts and shares are approximate.", "A shell's centre is the mean energy of the middle 80% of its filled states, over all its element's atoms, and its marks are the means around their 10% and 90% points. Its count includes its share of the bonds, so a formally empty shell has one too.", "What a shell has below the lowest energy that is counted, as in the 2s bands of N, O and F, is left out, so its count can be short.", "Energies are from the valence-band top, and states are counted down to −12 eV. A shell may have gaps between its marks, so its centre is a mean and needn't be a level. Weight in a distant band can pull a mark far out, and the centre too.", "The U lowers the filled states of the shell that it acts on and raises the empty ones, so these figures depend on its size.", "The shares of the highest filled and the lowest empty state are means over any states that are degenerate with them. Those within 0.3 eV can differ, since a flatter band nearby can outweigh that state.", "The rest of the states lies in shells that aren't named, such as most elements' outer s, or in no orbital, as between the atoms. Most metals' empty p shells aren't projected on, so their neighbours' counts and shares take in part of that weight.", "The remaining notes are on the crystal's structure and ground state.", "In our tests on oxides, the gap in r²SCAN with a U missed measured ones by 0.5 eV on average, and was about as often too wide as too narrow.", "r²SCAN+U can choose the wrong magnetic order, or give one to a crystal that really has none."], "caution": "The crystal's structure or ground state is in some doubt; see the notes after the results.", "values": {"filled_shells": {"Mn 3d": {"electrons_per_atom": 4.9, "centre_eV": -3.63, "lower_mark_eV": -5.8, "upper_mark_eV": -1.1}, "O 2p": {"electrons_per_atom": 5.2, "centre_eV": -3.52, "lower_mark_eV": -5.6, "upper_mark_eV": -1.5}}, "shares_within_0.3_eV_of_the_valence_band_top_percent": {"O 2p": 53, "Mn 3d": 43, "the rest": 4}, "shares_within_0.3_eV_of_the_conduction_band_bottom_percent": {"Mn 3d": 56, "O 2p": 34, "the rest": 10}, "shares_of_the_highest_filled_state_percent": {"O 2p": 59, "Mn 3d": 39, "the rest": 3}, "shares_of_the_lowest_empty_state_percent": {"Mn 3d": 56, "O 2p": 30, "the rest": 14}}, "structure": {"origin_choice": 2, "cell": {"a": 5.727, "c": 9.333}, "sites": [["Mg", "4a", 0, 0.75, 0.125], ["Mn", "8d", 0, 0, 0.5], ["O", "16h", 0, 0.0242, 0.2538]], "relaxed_in": "r²SCAN+U (U = 1.7 eV on Mn)", "starting_structure": "a measured one from the Crystallography Open Database"}, "ground_state": {"method": "r²SCAN+U", "program": "our DFT code", "energy_above_hull_meV_per_atom": 0, "magnetic_order": "antiferromagnetic"}, "notes_on_the_results": {"notes": ["The remaining notes are on the crystal's structure and ground state.", "In its magnetic order, a distortion strains the crystal by up to 0.4%, which is averaged out in the structure that is given.", "The electrons with a U may settle in several states, and this is the lowest that a search found in this cell."]}, "run_times": {"this_property": ["Our DFT code, r²SCAN+U single point with density of states (14 atoms, 6×6×6 k-mesh, 12×12×12 k-mesh for the density of states, spin-polarised): 46 s on 16 vCPUs (AMD EPYC)."]}}